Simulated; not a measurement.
{"formula": "C13H13F2NO5", "space_group": "P-1", "property": "spin–orbit splittings at the band edges", "method": {"name": "r²SCAN with spin–orbit coupling", "program": "dft", "known_error": "In our tests on 11 semiconductors with no atom heavier than tellurium, r²SCAN's split-off energies were typically 5% under the measured ones (in Carrier and Wei, arXiv:cond-mat/0403409), while its gaps are usually too narrow, and its spin splittings have had only one test against measurement (Sakano et al., arXiv:1205.3005)."}, "notes": ["The bands, and so the gap, were made self-consistent with spin–orbit coupling, with no atom moved.", "The crystal has an inversion, which with time reversal keeps every level twofold, so no band's spins are split.", "Coordinates of k are in the reciprocal axes of the conventional cell.", "The remaining notes are on the crystal's structure and ground state.", "In a crystal of molecules, the gap in r²SCAN+rVV10 was typically 35 to 45% narrower than by G₀W₀ in our tests."], "structure": {"cell": {"a": 5.385, "b": 9.427, "c": 12.201, "alpha": 81.59, "beta": 81.2, "gamma": 83.25}, "sites": [["C", "2i", 0.0008, 0.4046, 0.3891], ["C", "2i", 0.0531, 0.0559, 0.7948], ["C", "2i", 0.0297, 0.9671, 0.3142], ["C", "2i", 0.1, 0.7686, 0.4533], ["C", "2i", 0.1154, 0.7848, 0.8606], ["C", "2i", 0.1425, 0.1623, 0.5241], ["C", "2i", 0.1744, 0.6463, 0.5211], ["C", "2i", 0.224, 0.9323, 0.8444], ["C", "2i", 0.2373, 0.8517, 0.353], ["C", "2i", 0.2401, 0.3368, 0.0514], ["C", "2i", 0.2442, 0.3367, 0.3674], ["C", "2i", 0.318, 0.2125, 0.4354], ["C", "2i", 0.3979, 0.3364, 0.9386], ["H", "2i", 0.0851, 0.0757, 0.3099], ["H", "2i", 0.1147, 0.9321, 0.1432], ["H", "2i", 0.1051, 0.4319, 0.0575], ["H", "2i", 0.1472, 0.1548, 0.7838], ["H", "2i", 0.3159, 0.784, 0.2883], ["H", "2i", 0.2793, 0.3485, 0.8723], ["H", "2i", 0.361, 0.5908, 0.5059], ["H", "2i", 0.3535, 0.3267, 0.1195], ["H", "2i", 0.3755, 0.3815, 0.2985], ["H", "2i", 0.393, 0.9013, 0.375], ["H", "2i", 0.5048, 0.1569, 0.4198], ["H", "2i", 0.4774, 0.7632, 0.0649], ["H", "2i", 0.5142, 0.4264, 0.9222], ["O", "2i", 0.0821, 0.5792, 0.2388], ["O", "2i", 0.0995, 0.2097, 0.0712], ["O", "2i", 0.1874, 0.0429, 0.5964], ["O", "2i", 0.2154, 0.684, 0.8141], ["O", "2i", 0.287, 0.4059, 0.6616], ["N", "2i", 0.0724, 0.4665, 0.6824], ["F", "2i", 0.2714, 0.96, 0.9459], ["F", "2i", 0.4537, 0.9184, 0.78]], "relaxed_in": "r²SCAN+rVV10", "starting_structure": "a measured one from the Crystallography Open Database"}, "values": {"r²SCAN_gap_without_the_coupling_eV": 2.44, "r²SCAN_gap_with_the_coupling_eV": 2.44, "valence_top_at": "near k = (0.04, −0.37, 0.08)", "conduction_bottom_at": "zone-boundary point k = (0.5, 0, 0)", "valence_spin_splitting_meV": 0, "valence_spin_splitting_coefficient_α_eV_Å": 0, "conduction_spin_splitting_meV": 0, "conduction_spin_splitting_coefficient_α_eV_Å": 0}, "ground_state": {"method": "r²SCAN+rVV10", "program": "dft", "energy_above_hull_meV_per_atom": 336, "magnetic_order": "none"}, "notes_on_the_results": {"notes": ["Without the coupling, neither edge is a threefold level that lies clear of the other bands, so no split-off energy is given.", "The remaining notes are on the crystal's structure and ground state.", "Its volume ends 6% smaller than in the measured structure from which it began. The calculation leaves out thermal and zero-point expansion."]}, "run_times": {"this_property": ["r²SCAN single point, 2 runs (68 atoms): 10 s (16 k-points) and 28 s (80 k-points) on 16 vCPUs (Intel Xeon).", "r²SCAN single point with band energies, 3 runs (68 atoms, 16 k-points): from 9 s (bands at 15 k-points) to 29 s (bands at 81 k-points) on 16 vCPUs (AMD EPYC), summing to 61 s.", "r²SCAN+SOC single point with band energies (68 atoms, 16 k-points, with a search for the band edges over many further k-points): 27 s on 16 vCPUs (AMD EPYC).", "Together these used 34 vCPU-minutes."]}}